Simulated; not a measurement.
{"formula": "AgZn2BO4", "space_group": "I-42m", "property": "electronic permittivity and Born charges", "method": {"name": "HSE06 perturbation theory, with the ions held, on the structure from r²SCAN", "program": "dft", "known_error": "In our tests of HSE06 on 19 crystals without moments, the electronic permittivity was typically 2% from the measured one, and at worst 35% too low."}, "notes": ["The indices and the reflectance, at normal incidence, hold well below the gap and above the vibrations, and the polarisability is by Clausius and Mossotti's relation. A single permittivity is a mean over directions, and the single index and the reflectance follow from the mean electronic permittivity. The principal indices are listed lowest first, and the birefringence is their spread.", "Tensors have x along a and y in the plane of a and b, and a Born tensor is that of the atom at its site's listed position, with a row for each direction of the field.", "The structure's stability wasn't tested in HSE06.", "The remaining notes are on the crystal's structure and ground state.", "r²SCAN puts Cu's and Ag's filled d levels too high, so such a compound's gap is typically 0.8 to 1.5 eV too narrow, and can close."], "caution": "Some of these results are doubtful; see the notes after them.", "values": {"electronic_permittivity": 3.92, "refractive_index": 1.98, "principal_refractive_indices": [1.952, 1.992, 1.992], "birefringence": 0.04, "reflectance_below_the_gap": 0.108, "electronic_polarisability_Å3_per_formula_unit": 9.77, "electronic_permittivity_tensor": [[3.97, 0, 0], [0, 3.97, 0], [0, 0, 3.81]], "born_charges_e": [{"site": "Ag", "mean": 1.26, "tensor": [[1.33, 0, 0], [0, 1.33, 0], [0, 0, 1.13]]}, {"site": "Zn", "mean": 2.24, "tensor": [[2.31, -0.05, 0], [0.05, 2.31, 0], [0, 0, 2.1]]}, {"site": "B", "mean": 2.51, "tensor": [[2.5, 0, 0], [0, 2.5, 0], [0, 0, 2.54]]}, {"site": "O", "mean": -2.06, "tensor": [[-2.11, -0.25, 0.31], [-0.25, -2.11, 0.31], [0.29, 0.29, -1.97]]}]}, "structure": {"cell": {"a": 4.756, "c": 7.341}, "sites": [["Ag", "2a", 0, 0, 0], ["Zn", "4d", 0, 0.5, 0.25], ["B", "2b", 0, 0, 0.5], ["O", "8i", 0.1784, 0.1784, 0.3807]], "relaxed_in": "r²SCAN", "starting_structure": "a calculated one from the Alexandria database"}, "ground_state": {"method": "r²SCAN", "program": "dft", "energy_above_hull_meV_per_atom": 45, "magnetic_order": "none"}, "notes_on_the_results": {"notes": ["Where the gap without exact exchange is narrow or closed, as it is here, HSE06's electronic permittivity can be far off."]}, "run_times": {"this_property": ["HSE06 single point (8 atoms, 75 k-points): 15 s on 16 vCPUs (AMD EPYC).", "HSE06 DFPT permittivity and Born charges with their ground state (8 atoms, 75 k-points, 192-point k-mesh for the field's response in a reduced basis, 1,760-point k-mesh for the sum of the electric susceptibility, 3×3×3 k-mesh for the exact exchange in that response): 13 min on 32 vCPUs (AMD EPYC).", "Together these used 6.8 vCPU-hours."]}}